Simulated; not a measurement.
{"formula": "Na3NiO3", "space_group": "P-1", "property": "effective masses", "method": {"name": "r²SCAN+U without spin–orbit coupling or phonons, as the bare bands' conductivity masses, averaged over each edge's carriers at 300 K", "program": "The DFT code and BoltzTraP2 26.3.1"}, "notes": ["A carrier's mass is the harmonic mean over directions.", "The distance to the next band is the least at one k-point, among the states within 0.1 eV of the edge.", "The moments are held in their order, which a real crystal may have lost at 300 K. Another order, even of nearly the same energy, can halve or double a heavy mass.", "Values are capped at 50 mₑ. A heavier mass is only rough, and the interpolation's noise can make it far too light.", "These masses can depend strongly on the U, and with the same U two codes differed by a quarter in one of our tests. Real carriers in such a crystal may hop as small polarons, which are left out.", "The remaining notes are on the crystal's structure and ground state.", "In our tests on oxides, the gap in r²SCAN with a U missed measured ones by 0.5 eV on average, and was about as often too wide as too narrow.", "r²SCAN+U can choose the wrong magnetic order, or give one to a crystal that really has none."], "caution": "Some of these results are doubtful; see the notes after them.", "values": {"electron_mass_mₑ": 48, "electron_masses_by_direction_mₑ": {"along b": 18, "at 2° from the normal to the bc plane": "over 50", "at 3° from the normal to the ab plane": "over 50"}, "electron_density_of_states_mass_mₑ": 20, "effective_density_of_conduction_states_at_300_K_per_cm3": 2.3e+21, "distance_to_the_next_conduction_band_of_its_spin_eV": 0.06, "hole_mass_mₑ": 10, "hole_masses_by_direction_mₑ": {"at 3° from b": 4.6, "at 2° from a": 17, "at 3° from the normal to the ab plane": "over 50"}, "hole_density_of_states_mass_mₑ": 8.6, "effective_density_of_valence_states_at_300_K_per_cm3": 6.3e+20, "distance_to_the_next_valence_band_of_its_spin_eV": 0.05}, "structure": {"cell": {"a": 5.712, "b": 5.816, "c": 6.288, "alpha": 64.71, "beta": 89.17, "gamma": 85.99}, "sites": [["Na", "2i", 0.0587, 0.2697, 0.4429], ["Na", "2i", 0.1397, 0.2638, 0.9836], ["Na", "2i", 0.4364, 0.7599, 0.7448], ["Ni", "2i", 0.3719, 0.6858, 0.3131], ["O", "2i", 0.2423, 0.5948, 0.102], ["O", "2i", 0.2556, 0.9668, 0.3465], ["O", "2i", 0.3067, 0.4189, 0.629]], "relaxed_in": "r²SCAN+U (U = 2.4 eV on Ni)", "starting_structure": "a calculated one from the Materials Project"}, "ground_state": {"method": "r²SCAN+U", "program": "dft", "energy_above_hull_meV_per_atom": 19, "magnetic_order": "antiferromagnetic"}, "notes_on_the_results": {"notes": ["Electrons: 17.9 mₑ along b, 190 at 2° from the normal to the bc plane and 800 at 3° from the normal to the ab plane, with a harmonic mean of 48.0. Their density-of-states mass, with all bands and valleys, is 20.1 mₑ. At the edge's own wavevector, the next band of its spin lies 0.22 eV higher. Among the states within 0.1 eV of the edge, that vertical distance falls to about 0.06 eV.", "Holes: 4.60 mₑ at 3° from b, 17.0 at 2° from a and 82 at 3° from the normal to the ab plane, with a harmonic mean of 10.4. Their density-of-states mass, with all bands and valleys, is 8.58 mₑ. At the edge's own wavevector, the next band of its spin lies 0.19 eV lower. Among the states within 0.1 eV of the edge, that vertical distance falls to about 0.05 eV.", "The gap of these bands, 1.78 eV, is well under HSE06's, 3.17, but HSE06 can overstate the gaps of such compounds, so either may be the nearer.", "The magnetic cell is twice as large as the crystal's primitive cell. That folds the bands, so the next band can be the same one, brought from another wavevector."], "on_the_method": {"known_error": "We have no test on magnets or on bands as narrow as its electrons' and holes', whose masses depend strongly on the functional and the U, and whose real carriers often hop as small polarons."}}, "run_times": {"this_property": ["r²SCAN+U single point with band energies, 6 runs (28 atoms, 120 k-points, spin-polarised): from 22 s (bands at 1 k-point) to 2.2 min (bands at 320 k-points) on 16 vCPUs, summing to 7.5 min.", "BoltzTraP2, band interpolation and Boltzmann transport (28 atoms, 18 bands, 530 irreducible k-points): 8 s on 4 vCPUs (AMD EPYC).", "Together these used 2.0 vCPU-hours."]}}